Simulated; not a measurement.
{"formula": "GeAs4Se7", "space_group": "P-3m1", "property": "point defect", "of": {"defect": "Se vacancy", "site": ["Se", "2d", "1/3", "2/3", 0.6451]}, "method": {"name": "r²SCAN+rVV10 supercell at one k-point, searched from several starting structures in PBEsol, corrected for its size, and set against HSE06's band edges", "program": "VASP 6.6.1, with our DFT code for the band edges and the permittivity, and pydefect 0.10.1 for the correction", "known_error": "Seven anion vacancies' levels were 0.6 eV from measured ones on average; formation energies were 0.5 eV off for Schottky and Frenkel pairs, nearly all in halides, and a like calculation of neutral oxygen vacancies was 0.8 eV off."}, "caution": "Some of these results are doubtful; see the notes after them.", "structure": {"cell": {"a": 3.799, "c": 21.958}, "sites": [["Ge", "1a", 0, 0, 0], ["As", "2d", "1/3", "2/3", 0.1562], ["As", "2d", "1/3", "2/3", 0.4207], ["Se", "1b", 0, 0, 0.5], ["Se", "2c", 0, 0, 0.2211], ["Se", "2d", "1/3", "2/3", 0.6451], ["Se", "2d", "1/3", "2/3", 0.9245]], "relaxed_in": "r²SCAN+rVV10", "starting_structure": "a calculated one from the Alexandria database"}, "values": {"host_band_gap_eV": 0.74, "stable_charges": [2, 0], "further_charges_may_be_stable": true, "transition_levels": [{"charges": "+2/0", "above_valence_band_eV": 0.14, "below_conduction_band_eV": 0.6}], "formation_energy_with_fermi_level_at_valence_band_top_eV": {"+2": 0.03, "+1": 0.49, "0": 0.3}, "formation_energy_with_fermi_level_in_mid_gap_eV": 0.3, "growth_for_these_energies": {"favours_the_defect": "most", "chemical_potentials_from_elements_at_0_K_eV": {"Se": -0.23}, "in_equilibrium_with": ["the phases into which the crystal would decompose, in its place", "elemental As", "solid As₂Se₃ from the Materials Project"]}}, "ground_state": {"method": "r²SCAN+rVV10", "program": "our DFT code", "energy_above_hull_meV_per_atom": 59, "magnetic_order": "none"}, "notes_on_the_results": {"notes": ["Charges from +2 to 0 were calculated, in a supercell of 84 atoms whose images lie 10.1 Å apart. There, at one mean-value k-point, away from Γ, VASP relaxed nine defect structures with PBEsol, and then, with r²SCAN+rVV10, the best at each charge that the defect held. A relaxation stops, often at its first step in the second functional, once it is predicted to gain under 4 meV more in the first or 8 meV in the second, and that gain is counted. One that runs out of steps may have up to 50 meV left. The size correction (after Kumagai and Oba) uses a static permittivity taken as 20 to over 200 by axis. In our DFT code's perturbation theory with r²SCAN a polar vibration is imaginary, at 52i cm⁻¹, perhaps only for want of k-points, and that vibration is taken as real and very soft. That functional gives this crystal a direct gap of only 0.55 eV, so the permittivity is a rough one, from a coarse k-mesh that avoids the points of high symmetry. Of three sites it is on the one that is lowest at a charge of +2, by 0.00 and 0.08 eV in PBEsol. Its other charges were started only there, and on another site its levels may differ. Of the four sites that Se has, only three were calculated.", "Aligned by the mean electrostatic potential, HSE06's valence-band top lies 0.08 eV below r²SCAN+rVV10's, and its conduction-band bottom 0.13 eV above r²SCAN+rVV10's, whose gap is 0.53 eV with the supercell's settings. Unless it is said below, a deep level stays put while those edges move, so its depth changes by that edge's shift.", "The level (+2/0) takes more than one electron at once (negative U), and there the charge +1 lies 0.33 eV higher.", "At a charge of +2, its 3 nearest As (at first 2.63 Å away) move about 0.15 Å outwards. At a charge of 0, its 3 nearest As (at first 2.63 Å away) move by up to 0.1 Å outwards and 0.7 Å inwards.", "These energies put the crystal 59 meV per atom above its competing phases of other formulas, so it is taken as level with them, which narrows the chemical potentials' range or fixes them.", "At a charge of +1 the defect can capture a hole from the valence-band top, which frees 0.46 eV. Its luminescence isn't settled, since with the atoms held the charge of +2 didn't stay on the defect, so these numbers are only for information. The atoms then move, by 9.6 amu^½ Å in mass-weighted distance, and give 0.22 eV to phonons, so the emission peaks at 0.24 eV. By the forces that set off that motion, the phonons' mean energy is 7 meV, and so the Huang–Rhys factor is 31. That makes the band 0.09 eV wide at half its height in the cold, and 0.25 eV at 300 K. The two states' parabolas cross 0.07 eV up, which is the classical barrier to capture without light. Any error in HSE06's gap passes into these energies. This capture is at the level (+2/+1), 0.46 eV above the valence-band top and 0.27 eV below the conduction-band bottom. That isn't among the levels above, since the state at a charge of +1 misses being stable by 0.33 eV where it comes nearest. In that state, with one unpaired electron and 42% of the atoms' spin on one As, its 3 nearest As (at first 2.63 Å away) move by up to 0.2 Å outwards and 0.3 Å inwards.", "No run was made at a negative charge, since the search stops where PBEsol shows no level of the defect's own for more electrons, so such a state isn't ruled out. That near the valence-band top, and at so high a charge, (+2/0) may not lie in the gap at all, given the error of the correction for the cell's size. Not every starting structure settled in the search for a distortion that traps an electron at a charge of +2, so a lower state at a charge of +1 may have been missed.", "No growth is in equilibrium with so unstable a crystal. Its own atoms' chemical potentials are on average 0.06 eV higher than those that are used, and one element's may be many times that, which would shift the formation energies, but not the levels.", "The remaining notes are on the crystal's structure and ground state.", "At its size, the gap in r²SCAN+rVV10 is typically 20 to 40% too narrow, by our tests, and can be under half the real one."]}, "run_times": {"this_property": ["Our DFT code, r²SCAN single point, 2 runs (12 atoms): 8 s (36 k-points) and 18 s (200 k-points) on 4 vCPUs (Intel Xeon).", "Our DFT code, r²SCAN single point with band energies, 2 runs (12 atoms, 144 k-points): 16 s (bands at 60 k-points) and 30 s (bands at 15 k-points) on 4 vCPUs.", "Our DFT code, HSE06 single point with band energies (12 atoms, 98 k-points, bands at 5 k-points): 3.0 min on 16 vCPUs (Intel Xeon).", "Our DFT code, r²SCAN single point with band energies (12 atoms, 144 k-points, bands at 4 k-points): 7 s on 4 vCPUs (AMD EPYC).", "Our DFT code, r²SCAN DFPT permittivity and Born charges with their ground state (12 atoms, 36 k-points): 2.6 min on 16 vCPUs (Intel Xeon).", "Our DFT code, r²SCAN DFPT Γ-point phonons with their ground state (12 atoms, 36 k-points): 13 min on 16 vCPUs (Intel Xeon).", "pydefect, finite-size charge corrections, 16 runs: 3 to 12 s each on 4 vCPUs (AMD EPYC), summing to 91 s.", "Its runs, timed or not, include those on the perfect crystal, and any on an element, but not those behind its hull of competing phases."]}}